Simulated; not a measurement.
{"formula": "CaZrV2O8", "space_group": "I-4m2", "property": "point defect", "of": {"defect": "N on O's site", "site": ["O", "8i", 0.1964, 0, 0.6649]}, "method": {"name": "r²SCAN supercell at one k-point, searched from several starting structures in PBEsol, corrected for its size, and set against HSE06's band edges", "program": "VASP 6.6.1, with our DFT code for the band edges and the permittivity, and pydefect 0.10.1 for the correction", "known_error": "Twenty-four acceptors' levels were 0.26 eV from measured ones on average, and mostly too deep; formation energies were 0.5 eV off for Schottky and Frenkel pairs, nearly all in halides, and a like calculation of neutral oxygen vacancies was 0.8 eV off."}, "notes": ["The remaining notes are on the crystal's structure and ground state.", "In our tests on thirteen oxides of pentavalent V, the gap in r²SCAN was from 13% narrower than the measured one to 30% wider, and more often wider."], "values": {"host_band_gap_eV": 3.98, "stable_charges": [3, 1, 0, -1], "further_charges_may_be_stable": true, "transition_levels": [{"charges": "+3/+1", "above_valence_band_eV": 1.4, "below_conduction_band_eV": 2.58}, {"charges": "+1/0", "above_valence_band_eV": 1.5, "below_conduction_band_eV": 2.48}, {"charges": "0/-1", "above_valence_band_eV": 1.94, "below_conduction_band_eV": 2.04}], "formation_energy_with_fermi_level_at_valence_band_top_eV": {"+3": -0.36, "+2": 1.1, "+1": 2.44, "0": 3.94, "-1": 5.88}, "formation_energy_with_fermi_level_in_mid_gap_eV": 3.89, "growth_for_these_energies": {"favours_the_defect": "most", "chemical_potentials_from_elements_at_0_K_eV": {"N": -1.03, "O": -2.13}, "in_equilibrium_with": ["N₂ gas at 1000 K and 1 bar", "solid ZrO₂ from the Materials Project", "solid Ca₂V₂O₇ from the Materials Project", "solid V₆O₁₁ from the Materials Project"]}, "unpaired_electrons": {"+3": 0, "+1": 2, "0": 1, "-1": 0}, "capture_of_a_carrier": {"charge_before": 0, "captures": "electron", "zero_phonon_line_eV": 2.04, "relaxation_energy_eV": 0.98, "mean_phonon_energy_meV": 74, "huang_rhys_factor": 13.3, "classical_barrier_to_nonradiative_capture_eV": 0.29, "emission_peak_if_radiative_eV": 1.06, "emission_width_at_300_K_eV": 0.67}}, "structure": {"cell": {"a": 7.011, "c": 6.143}, "sites": [["Ca", "2a", 0, 0, 0], ["Zr", "2c", 0, 0.5, 0.25], ["V", "2b", 0, 0, 0.5], ["V", "2d", 0, 0.5, 0.75], ["O", "8i", 0.1964, 0, 0.6649], ["O", "8i", 0.3219, 0, 0.0612]], "relaxed_in": "r²SCAN", "starting_structure": "a calculated one from the Materials Project"}, "ground_state": {"method": "r²SCAN", "program": "our DFT code", "energy_above_hull_meV_per_atom": 0, "magnetic_order": "none"}, "notes_on_the_results": {"notes": ["Charges from +3 to −1 were calculated, in a supercell of 72 atoms whose images lie 9.9 Å apart. There, at one mean-value k-point, away from Γ, VASP relaxed 19 defect structures with PBEsol, and then, with r²SCAN, the best at each charge that the defect held. A relaxation stops, often at its first step in the second functional, once it is predicted to gain under 4 meV more in the first or 8 meV in the second, and that gain is counted. One that runs out of steps may have up to 50 meV left. The size correction (after Kumagai and Oba) uses a static permittivity of 13 to 21 by axis. Of two sites it is on the one that is lowest at a charge of −1, by 0.25 eV in PBEsol. Its other charges were started only there, and on another site its levels may differ.", "Aligned by the mean electrostatic potential, HSE06's valence-band top lies 0.67 eV below r²SCAN's, and its conduction-band bottom 0.45 eV above r²SCAN's, whose gap is 2.86 eV with the supercell's settings. Unless it is said below, a deep level stays put while those edges move, so its depth changes by that edge's shift.", "The level (+3/+1) takes more than one electron at once, but there the charge +2 lies 0.06 eV higher, so near that a negative U isn't shown.", "At a charge of −1, it has 1 V at 1.68 Å and 1 Zr at 2.14 Å, where O had 1 V at 1.71 Å and 1 Zr at 2.19 Å. At a charge of 0, with one unpaired electron and 63% of the atoms' spin on one N, it has 1 V at 1.78 Å and 1 Zr at 2.25 Å, where O had 1 V at 1.71 Å and 1 Zr at 2.19 Å. At a charge of +1, with two unpaired electrons and 62% of the atoms' spin on one N, it has 1 V at 1.90 Å and 1 Zr at 2.29 Å, where O had 1 V at 1.71 Å and 1 Zr at 2.19 Å. At a charge of +3, it has 1 O at 1.25 Å and 1 Zr at 2.29 Å, where O had 1 V at 1.71 Å and 1 Zr at 2.19 Å (of which 1 V is now 1.96 Å away), and one O atom has moved 1.8 Å towards the defect's site.", "At a charge of 0 the defect can capture an electron from the conduction-band bottom, which frees 2.04 eV. The atoms then move, by 2.1 amu^½ Å in mass-weighted distance, and give 0.98 eV to phonons, so the emission peaks at 1.06 eV. Of that relaxation, 0.32 eV is the correction for the cell's size, mostly for the ions' polarisation beyond it. The motion and its forces are only those within the cell. By the forces that set off that motion, the phonons' mean energy is 74 meV, and so the Huang–Rhys factor is 13. That makes the band 0.63 eV wide at half its height in the cold, and 0.67 eV at 300 K. The two states' parabolas cross 0.29 eV up, which is the classical barrier to capture without light. Any error in HSE06's gap passes into these energies. Stiff modes rule the phonons' mean energy, so the Huang–Rhys factor is a lower bound. In our tests in GaN, this method's emission peaks were 0.15 to 0.9 eV too low.", "N₂ and O₂ are taken as no richer than at 1000 K and 1 bar, and all else is at 0 K. With the Fermi level less than 0.12 eV above the valence-band top its energy is below zero, so it would form until it had pushed the Fermi level back.", "No charge more positive than +3 was calculated, though it may reach one, so a level may be missing, and the formation energy too high. Each charge's spin was chosen at a k-point that splits degenerate levels, and in PBEsol unless another came close there, so a higher one may be the true one. Only the nearest neighbours are listed, so longer bonds may be left out. In such a compound of V, HSE06's gap may be too wide as well as too narrow, and the levels' depths err with it. The edges' error also passes into the formation energies of charged states, and of those with a shallow or localised carrier."]}, "run_times": {"this_property": ["Our DFT code, r²SCAN single point (12 atoms, 4×4×4 k-mesh): 4 s on 4 vCPUs (AMD EPYC 9R45).", "Our DFT code, HSE06 single point with band energies (12 atoms, 4×4×4 k-mesh, bands at 1 k-point): 28 s on 16 vCPUs (AMD EPYC).", "Our DFT code, r²SCAN single point with band energies (12 atoms, 5×5×5 k-mesh, bands at 4 k-points): 8 s on 4 vCPUs (AMD EPYC).", "Our DFT code, r²SCAN DFPT Γ-point phonons, permittivity and Born charges with their ground state (12 atoms, 5×5×5 k-mesh, further k-points of its own for the field's response): 1.8 min on 4 vCPUs (Intel Xeon Platinum 8488C).", "pydefect, finite-size charge corrections, 28 runs: 2 to 3 s each on 4 vCPUs, summing to 64 s.", "Its runs, timed or not, include those on the perfect crystal, and any on an element, but not those behind its hull of competing phases."]}}